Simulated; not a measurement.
{"formula": "LaMn2P2", "space_group": "I4/mmm", "property": "electric field gradients and quadrupole couplings", "method": {"name": "r²SCAN", "program": "dft", "known_error": "In our tests on 74 crystals, none a known magnet or with a U, 83 quadrupole couplings lay typically 10% from the measured ones, but small ones can be far off, and in four salts with nearly degenerate d orbitals Fe's Mössbauer splittings were mostly 1.6 to 3 times too large."}, "notes": ["The gradients are for atoms at rest. Vzz is the tensor's principal value of largest size. A coupling is the size of eQVzz/h, for the isotope's tabulated quadrupole moment Q (Stone, IAEA, INDC(NDS)-0833, 2021).", "The gradients are those of the magnetic state, whose order, uneven filling of the orbitals or slight distortion can give a site a gradient or an asymmetry that the structure's symmetry forbids. Where it makes a site's atoms differ, the largest is given. An NQR line leaves out the hyperfine field of that order, which would split it.", "The remaining notes are on the crystal's structure and ground state.", "r²SCAN can give a metal moments that are too large, or that the real one lacks, and can choose the wrong order.", "r²SCAN's large moments on Mn made several metals' volumes over 5% too large in our tests."], "caution": "Some of these results are doubtful; see the notes after them.", "values": {"sites": {"La": {"Vzz_1e21_V_per_m2": 0.47, "asymmetry": 0.0, "isotope": "139La", "quadrupole_coupling_size_MHz": 2.34, "highest_NQR_line_MHz": 0.502}, "Mn": {"Vzz_1e21_V_per_m2": 2.21, "asymmetry": 0.0, "Vzz_axis": "along c", "isotope": "55Mn", "quadrupole_coupling_size_MHz": 17.7, "highest_NQR_line_MHz": 5.3}, "P": {"Vzz_1e21_V_per_m2": -0.3, "asymmetry": 0.0}}}, "structure": {"cell": {"a": 3.888, "c": 12.269}, "sites": [["La", "2a", 0, 0, 0], ["Mn", "4d", 0, 0.5, 0.25], ["P", "4e", 0, 0, 0.366]], "relaxed_in": "r²SCAN", "starting_structure": "a calculated one, made by putting other elements into a structure from the Materials Project or the Crystallography Open Database and relaxing it with the learned potential PET-OMat"}, "ground_state": {"method": "r²SCAN", "program": "dft", "energy_above_hull_meV_per_atom": 9, "magnetic_order": "antiferromagnetic"}, "notes_on_the_results": {"notes": ["By Löwdin's projections, Mn's d orbitals hold 5.65 electrons, and dxy + dx²−y² − (dxz + dyz)/2 − dz² is +0.02, with z along the axis of Vzz. These counts move charge from anions to cations, so they compare only between sites with like neighbours, and to about 0.03 electron. A positive imbalance makes Vzz more positive, but uneven p orbitals, which aren't counted, often outweigh it.", "At La and P, a coarser mesh of k-points may change the gradient by up to a quarter, or by 0.04 × 10²¹ V/m² where it is small."]}, "run_times": {"this_property": ["r²SCAN single point with electric field gradients, 2 runs (10 atoms, spin-polarised): 15 s (1,014 k-points) and 31 s (2,250 k-points) on 16 vCPUs (AMD EPYC).", "r²SCAN single point (10 atoms, 486 k-points, spin-polarised): 14 s on 16 vCPUs (AMD EPYC).", "Together these used 16 vCPU-minutes."]}}